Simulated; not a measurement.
{"formula": "K2SnGeCl6", "space_group": "R3", "property": "band gap", "method": {"name": "HSE06, without phonons or spin–orbit coupling, but for the values that name the coupling", "program": "dft", "known_error": "In our tests on 31 oxides and halides of Zn, Cd, Ga, In, Ge, Sn or Sb, HSE06's gap was nearly always narrower than the measured one, by 0.55 eV on average."}, "notes": ["The change that spin–orbit coupling makes to the gap is from HSE06 made self-consistent with it.", "If this is a halide perovskite, its gap with the coupling is far too narrow: in our tests by 0.5 eV with germanium, and in static cubic cells by 1.1 to 2.1 with tin and 1.5 with lead."], "structure": {"cell": {"a": 7.369, "c": 19.952}, "sites": [["K", "3a", 0, 0, 0], ["K", "3a", 0, 0, 0.5005], ["Sn", "3a", 0, 0, 0.7054], ["Ge", "3a", 0, 0, 0.2082], ["Cl", "9b", 0.0171, 0.6182, 0.4407], ["Cl", "9b", 0.0376, 0.4108, 0.9375]], "relaxed_in": "r²SCAN+rVV10", "starting_structure": "a calculated one from the Alexandria database"}, "values": {"band_gap_eV": 3.11, "gap_type": "direct", "valence_top_at": "Γ", "conduction_bottom_at": "Γ", "least_direct_gap_eV": 3.11, "band_gap_with_spin_orbit_eV": 2.95, "least_direct_gap_with_spin_orbit_eV": 2.95}, "ground_state": {"method": "r²SCAN+rVV10", "program": "dft", "energy_above_hull_meV_per_atom": 56, "band_gap_eV": 2.63, "band_gap_with_spin_orbit_eV": 2.47, "magnetic_order": "none"}, "run_times": {"this_property": ["HSE06 single point with band energies (10 atoms, 3×3×3 k-mesh, bands at 1 k-point): 25 s on 16 vCPUs (Intel Xeon).", "HSE06 single point (10 atoms, 16 k-points): 9 s on 16 vCPUs (Intel Xeon).", "HSE06+SOC single point (10 atoms, 16 k-points): 24 s on 16 vCPUs (AMD EPYC).", "Together these used 15 vCPU-minutes."]}}